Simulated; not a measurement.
{"title": "H₂(g) + C₂H₅* → H* + C₂H₆(g), at a surface Ga atom on otherwise H-covered GaN(0001)", "sort": "exchange with a surface group", "process": "epitaxy on GaN from the vapour, or its doping, pretreatment or contamination", "equation": "H₂(g) + C₂H₅* → H* + C₂H₆(g)", "surface": "H-covered GaN(0001): the face that ends in Ga. Three top atoms in four bear H, except at the reacting site. The site is two neighbouring top atoms (Ga and Ga), of which the first bears C₂H₅ and the second H. The step takes place at the first of those two atoms. In the equation, * marks a group on the surface.", "molecules": ["hydrogen"], "series": [{"series": "exchange with a surface group, as the reaction changes (crystal: GaN; face: (0001); cover of the other sites: H; other atom's group: H; at a surface Ga atom, with one top atom in four uncovered)", "what_changes": "the reaction", "here": "H₂(g) + C₂H₅* → H* + C₂H₆(g)"}, {"series": "exchange with a surface group, as the crystal changes (reaction: H₂(g) + C₂H₅* → H* + C₂H₆(g); face: (0001); cover of the other sites: H; other atom's group: H)", "what_changes": "the crystal", "here": "GaN, at a surface Ga atom, with one top atom in four uncovered"}], "method": {"slab": "The slab has 8 atomic layers, and was built at the bulk's r²SCAN+rVV10 lattice constants. Its lowest two layers are held, as is the underside's ending of H on three dangling bonds in four and BF₃ on the fourth. The top's reconstruction and cover were chosen, and weren't tested against others. For this record DFT relaxed all but the 45 held atoms of the slab's 132 (Ga₄₈B₃C₂H₂₂N₄₈F₉), in a periodic cell of 11.01 by 11.01 Å at 120° (1.05 nm²) that is 27.5 Å high.", "dft": "Plane-wave PAW DFT in our DFT code, with a cutoff of 570 eV (around which the plane waves fade out), a 2×2 mesh of k-points shifted from Γ by 0.5 and 0.5 of a step, Gaussian smearing of 0.02 eV and a dipole correction. Each gas is one molecule in a box, at the same cutoff. Structures were converged on r²SCAN+rVV10's own forces, to 0.03 eV/Å unless a doubt says otherwise, by our optimiser, in which a learned potential only chooses the next point. Each energy is then a single point with a search for lower electronic states, magnetic ones included. The values in HSE06-D3(BJ), rev-vdW-DF2, RPBE and ωB97M-V are such single points on r²SCAN+rVV10's structures, and not those methods' own minima or saddles. RPBE has no dispersion term, so can put a state that dispersion binds, as it does a large adsorbed molecule, far too high.", "search": "Paths were searched with the potential PET-MAD (PET-MAD-S 1.6, learned from r²SCAN without spin), with D3(BJ) added. From 1 choice of reacting atoms it relaxed 112 poses with the bonds half made, tried to climb from 5 of them to saddles, and drove the bonds from 10 other starts, and found 15 paths, repeats included. 2 of the lowest paths were then tried in DFT. The record gives one that runs downhill from the gas if there is one, and otherwise the lowest, preferring those without side reactions. Each saddle has a negative curvature in DFT, and was followed down on both sides. A lower path, or another reaction altogether, may exist. Any barrier between the gas and the path's start wasn't searched for in DFT.", "zero_point_terms": "They are harmonic, from the vibrations of 13 atoms at and around the reacting bonds, with all the others held. Each is for r²SCAN+rVV10's own states, and needn't suit a method whose value is between others.", "warnings": "The optimiser's points go through the program's interface for dynamics, which can warn of a trajectory's energy whenever the search jumps to an unrelated structure. A real change of electronic state at a given structure shows against its single point, and is then listed as a doubt."}, "known_errors": ["This sort of step hasn't been checked against measurements. Where 17 of our saddles' energies from the gas were set against experiments, mostly for small molecules on silicon and metals, r²SCAN+rVV10 was off by 0.38 eV on average (70% of their mean size), and too low in 16. On the same structures the error was 0.30 eV (55%) in rev-vdW-DF2, 0.28 eV (51%) in RPBE.", "In 94 random steps of this kind, a second search with two to four times the tries found a path more than 0.1 eV lower, or one with no barrier, in 6, where barriers averaged 1.0 eV. Six slower ones hadn't ended, and neither search can find a mechanism that wasn't among its routes.", "On our structures, mostly of non-metals, VASP's single points repeated 133 of r²SCAN+rVV10's barriers to 0.008 eV on average (1% of their mean size), and 159 reaction energies to 0.012 eV (1%). A finer k-mesh moved such values by under 0.01 eV on average (under 1%), and by 0.17 eV at most.", "Energies are electronic ones, extrapolated to no smearing, with no zero-point, thermal or entropy terms and no spin–orbit coupling. They hold for this slab and coverage, and the slab's size wasn't varied for this case."], "reacting_bonds": {"site_and_mechanism": "the molecule's H atom bonds to the surface group's C atom, and the rest of the molecule stays on the surface", "bonds_to_form": ["H134–C126"], "bonds_to_break": ["H133–H134", "Ga6–C126"], "pairs_that_the_search_drew_together": ["H133–Ga6"]}, "outcome": "One saddle was found on the path.", "values": [{"quantity": "barrier", "definition": "The energy of the saddle less that of the adsorbed complex. The path itself starts 0.23 eV above the latter, and no barrier between those two was calculated.", "eV": {"r²SCAN+rVV10": 1.01, "HSE06-D3(BJ)": 1.03, "rev-vdW-DF2": 1.0, "RPBE": 0.93, "ωB97M-V": 1.28}, "agreement": "The slab's 4 methods with dispersion span 0.28 eV, or 28% of r²SCAN+rVV10's value.", "zero_point_term_to_add_eV": {"r²SCAN+rVV10": 0.02}}, {"quantity": "saddle's energy from the gas", "definition": "The energy of the saddle less that of the reactants apart. It's negative where the saddle lies below the gas's level.", "eV": {"r²SCAN+rVV10": 0.77, "HSE06-D3(BJ)": 0.78, "rev-vdW-DF2": 0.83, "RPBE": 0.97, "ωB97M-V": 1.02}, "agreement": "The slab's 4 methods with dispersion agree on the sign, and span 0.25 eV, or 32% of r²SCAN+rVV10's value. RPBE, without dispersion, has the same sign as r²SCAN+rVV10.", "zero_point_term_to_add_eV": {"r²SCAN+rVV10": 0.1}}, {"quantity": "reverse barrier", "definition": "The energy of the saddle less that of the path's end.", "eV": {"r²SCAN+rVV10": 1.3, "HSE06-D3(BJ)": 1.33, "rev-vdW-DF2": 1.28, "RPBE": 1.44, "ωB97M-V": 1.56}, "agreement": "The slab's 4 methods with dispersion span 0.28 eV, or 22% of r²SCAN+rVV10's value.", "zero_point_term_to_add_eV": {"r²SCAN+rVV10": -0.11}}, {"quantity": "largest rise", "definition": "Each method's own largest rise from one state to a later one, between the reactants and the products, among the states that it calculated. In r²SCAN+rVV10 it's from the adsorbed complex to the saddle.", "eV": {"r²SCAN+rVV10": 1.01, "HSE06-D3(BJ)": 1.03, "rev-vdW-DF2": 1.0, "RPBE": 0.97, "ωB97M-V": 1.28}, "agreement": "The slab's 4 methods with dispersion span 0.28 eV, or 28% of r²SCAN+rVV10's value.", "zero_point_term_to_add_eV": {"r²SCAN+rVV10": 0.02}}, {"quantity": "adsorption energy", "definition": "The energy of the adsorbed complex less that of the reactants apart. It's negative where the gas binds, before it reacts. Only places near the reacting sites were searched.", "eV": {"r²SCAN+rVV10": -0.24, "HSE06-D3(BJ)": -0.25, "rev-vdW-DF2": -0.17, "RPBE": 0.04, "ωB97M-V": -0.26}, "agreement": "The slab's 4 methods with dispersion agree on the sign, and span 0.09 eV, or 38% of r²SCAN+rVV10's value. RPBE, without dispersion, has the opposite sign to r²SCAN+rVV10.", "zero_point_term_to_add_eV": {"r²SCAN+rVV10": 0.08}}, {"quantity": "reaction energy", "definition": "The energy of the products apart less that of the reactants apart. It's negative where the step releases energy. The surface after was relaxed from this path's end, and may not be in its lowest form.", "eV": {"r²SCAN+rVV10": -0.07, "HSE06-D3(BJ)": -0.05, "rev-vdW-DF2": -0.09, "RPBE": -0.65, "ωB97M-V": -0.03}, "agreement": "The slab's 4 methods with dispersion agree on the sign, and span 0.06 eV. RPBE, without dispersion, has the same sign as r²SCAN+rVV10.", "zero_point_term_to_add_eV": {"r²SCAN+rVV10": 0.18}}, {"quantity": "reaction energy to the lowest product found", "definition": "The same equation's energy, to the lowest product of a separate search over sites and conformers, which a learned potential proposed and DFT relaxed. No path to that product was calculated. This case's series take this value. In it Ga6 is bonded to H133, N17, N16 and N20; H133 is bonded to Ga6.", "eV": {"r²SCAN+rVV10": -0.21, "HSE06-D3(BJ)": -0.2, "rev-vdW-DF2": -0.23, "RPBE": -0.8, "ωB97M-V": -0.17}, "agreement": "The slab's 4 methods with dispersion agree on the sign, and span 0.06 eV, or 29% of r²SCAN+rVV10's value. RPBE, without dispersion, has the same sign as r²SCAN+rVV10."}, {"quantity": "reaction energy before anything leaves", "definition": "The energy of the path's end less that of the reactants apart.", "eV": {"r²SCAN+rVV10": -0.53, "HSE06-D3(BJ)": -0.55, "rev-vdW-DF2": -0.45, "RPBE": -0.46, "ωB97M-V": -0.54}, "agreement": "The slab's 4 methods with dispersion agree on the sign, and span 0.10 eV, or 19% of r²SCAN+rVV10's value. RPBE, without dispersion, has the same sign as r²SCAN+rVV10.", "zero_point_term_to_add_eV": {"r²SCAN+rVV10": 0.22}}, {"quantity": "desorption energy of what leaves", "definition": "The energy of the products apart less that of the path's end. It includes the surface's relaxation afterwards, and no barrier to it was searched for.", "eV": {"r²SCAN+rVV10": 0.46, "HSE06-D3(BJ)": 0.5, "rev-vdW-DF2": 0.36, "RPBE": -0.19, "ωB97M-V": 0.51}, "agreement": "The slab's 4 methods with dispersion agree on the sign, and span 0.15 eV, or 33% of r²SCAN+rVV10's value. RPBE, without dispersion, has the opposite sign to r²SCAN+rVV10.", "zero_point_term_to_add_eV": {"r²SCAN+rVV10": -0.03}}], "rate_constants": {"about": "log₁₀ of rates in s⁻¹ over one saddle at one site, by harmonic transition-state theory. Each takes its method's energies, and r²SCAN+rVV10's quantum vibrations of the atoms that the zero-point terms cover, with those under 50 cm⁻¹ raised to that. The spread is that of the methods with dispersion. It isn't the whole error, since tunnelling, other paths, anharmonic motion and the other atoms' entropy are left out. None is given where a barrier is too low for the theory, or from a molecule that the method binds by under 3kT. They haven't been checked against measurements, and aren't rates of growth or etching.", "tables": [{"of": "From the gas over the saddle. It's for a free site and an ideal gas at 1 Torr, and holds while adsorbed molecules mostly desorb again. None is given where they would mostly fill the site.", "rates": [{"celsius": 700, "log10_per_second": {"r²SCAN+rVV10": -0.6, "HSE06-D3(BJ)": -0.6, "rev-vdW-DF2": -0.9, "RPBE": -1.6, "ωB97M-V": -1.9}, "spread_in_decades": 1.3}, {"celsius": 900, "log10_per_second": {"r²SCAN+rVV10": 0.2, "HSE06-D3(BJ)": 0.1, "rev-vdW-DF2": -0.1, "RPBE": -0.7, "ωB97M-V": -0.9}, "spread_in_decades": 1.1}, {"celsius": 1100, "log10_per_second": {"r²SCAN+rVV10": 0.7, "HSE06-D3(BJ)": 0.7, "rev-vdW-DF2": 0.5, "RPBE": 0.0, "ωB97M-V": -0.2}, "spread_in_decades": 0.9}]}, {"of": "Backwards from the path's end over the saddle. The molecule can desorb instead, so this doesn't rank gases by how readily they react.", "rates": [{"celsius": 700, "log10_per_second": {"r²SCAN+rVV10": 5.4, "HSE06-D3(BJ)": 5.2, "rev-vdW-DF2": 5.5, "RPBE": null, "ωB97M-V": 4.1}, "spread_in_decades": 1.4}, {"celsius": 900, "log10_per_second": {"r²SCAN+rVV10": 6.4, "HSE06-D3(BJ)": 6.3, "rev-vdW-DF2": 6.6, "RPBE": null, "ωB97M-V": 5.3}, "spread_in_decades": 1.3}, {"celsius": 1100, "log10_per_second": {"r²SCAN+rVV10": 7.2, "HSE06-D3(BJ)": 7.1, "rev-vdW-DF2": null, "RPBE": null, "ωB97M-V": 6.3}}]}]}, "states": {"about": "All of these are r²SCAN+rVV10's, unless a key names another method. An atom's number is its place in the cell, and a bonded neighbour is any atom within about 1.3 times the sum of the covalent radii, which at a saddle can be a mere contact. Energies count from the surface before the step, with any arriving gas far away. An imaginary wavenumber is from DFT's curvature along a direction that the optimiser's model gave, so its size is a lower limit. Stiff vibrations are the harmonic ones above 1300 cm⁻¹, of the atoms around the reacting bonds alone. A slab's gap and edges are those of the whole thin slab at its k-points, surface states and underside included, so they aren't the material's own. Those points omit Γ, so they can overstate even the slab's gap, and serve only to compare states. Where a molecule has no bound empty level, its LUMO is a state of its box. The dipole is the whole cell's, and is positive where its positive end is on top.", "in_order": [{"state": "the surface before the step", "is": "a minimum", "lengths_Å": {"Ga6–C126": 1.98}, "bonded_neighbours_Å": {"Ga6": "N17 1.98, N16 1.99, N20 2.00, C126 1.98", "C126": "H131 1.09, H132 1.09, C127 1.53, Ga6 1.98"}, "bader_charges_e": {"Ga6": 1.53, "C126": -0.36}, "gap_eV": {"r²SCAN+rVV10": 3.23, "HSE06-D3(BJ)": 4.11}, "band_edges_from_the_vacuum_eV": {"r²SCAN+rVV10": {"highest_filled": -6.77, "lowest_empty": -3.55}, "HSE06-D3(BJ)": {"highest_filled": -7.3, "lowest_empty": -3.19}}, "dipole_e_Å": 0.84}, {"state": "the arriving gas", "is": "a molecule of H₂", "lengths_Å": {"H133–H134": 0.74}, "stiff_vibrations_per_cm": [4431], "bonded_neighbours_Å": {"H133": "H134 0.74", "H134": "H133 0.74"}, "bader_charges_e": {"H133": 0.0, "H134": 0.0}, "homo_lumo_gap_eV": {"r²SCAN+rVV10": 10.91, "HSE06-D3(BJ)": 11.49}}, {"state": "the adsorbed complex", "is": "a minimum off the path, the lowest that was found with the gas whole, which may lie at another site", "energy_eV": -0.24, "lengths_Å": {"H133–H134": 0.76, "H134–Ga10": 2.33, "H133–Ga10": 2.33}, "bonded_neighbours_Å": {"Ga10": "N22 1.88, N24 1.89, N20 1.89", "H133": "H134 0.76", "H134": "H133 0.76"}, "bader_charges_e": {"Ga10": 1.61, "H133": 0.01, "H134": 0.01, "sum over the atoms from the gas": 0.02}, "gap_eV": {"r²SCAN+rVV10": 3.28, "HSE06-D3(BJ)": 4.16}, "dipole_e_Å": 0.92}, {"state": "the path's start", "is": "a minimum", "energy_eV": -0.01, "lengths_Å": {"H134–C126": 3.32, "H133–H134": 0.76, "Ga6–C126": 1.99, "H133–Ga6": 4.16}}, {"state": "the saddle", "is": "a saddle", "energy_eV": 0.77, "lengths_Å": {"H134–C126": 1.55, "H133–H134": 0.95, "Ga6–C126": 2.14, "H133–Ga6": 2.91}, "angles_deg": {"H133–H134–C126": 160, "Ga6–C126–H134": 70}, "imaginary_wavenumber_per_cm": 801, "bonded_neighbours_Å": {"Ga6": "N17 1.93, N20 1.94, N16 1.97, C126 2.14", "C126": "H132 1.09, H131 1.11, C127 1.53, Ga6 2.14", "H133": "H134 0.95, Ga10 1.77", "H134": "H133 0.95"}, "bader_charges_e": {"Ga6": 1.6, "C126": -0.42, "H133": -0.32, "H134": 0.23}, "gap_eV": {"r²SCAN+rVV10": 3.26, "HSE06-D3(BJ)": 4.16}, "dipole_e_Å": 0.94, "other_bonds_since_the_reactants": "Ga10–H133 formed"}, {"state": "the path's end", "is": "a minimum", "energy_eV": -0.53, "lengths_Å": {"H134–C126": 1.11, "H133–H134": 2.42, "Ga6–C126": 2.75, "H133–Ga6": 3.66}, "bonded_neighbours_Å": {"Ga6": "N20 1.88, N17 1.88, N16 1.90", "C126": "H132 1.09, H131 1.10, H134 1.11, C127 1.52", "H133": "Ga10 1.55", "H134": "C126 1.11"}, "bader_charges_e": {"Ga6": 1.62, "C126": 0.0, "H133": -0.38, "H134": -0.06}, "gap_eV": {"r²SCAN+rVV10": 3.25, "HSE06-D3(BJ)": 4.14}, "dipole_e_Å": 0.9, "other_bonds_since_the_reactants": "Ga10–H133 formed"}, {"state": "the surface after the step", "is": "a minimum", "lengths_Å": {"H133–Ga6": 3.7}, "stiff_vibrations_per_cm": [1979], "bonded_neighbours_Å": {"Ga6": "N20 1.86, N17 1.87, N16 1.89", "H133": "Ga10 1.55"}, "bader_charges_e": {"Ga6": 1.6, "H133": -0.37}, "gap_eV": {"r²SCAN+rVV10": 3.2, "HSE06-D3(BJ)": 4.09}, "band_edges_from_the_vacuum_eV": {"r²SCAN+rVV10": {"highest_filled": -7.13, "lowest_empty": -3.93}, "HSE06-D3(BJ)": {"highest_filled": -7.66, "lowest_empty": -3.56}}, "dipole_e_Å": 0.63, "other_bonds_since_the_reactants": "Ga10–H133 formed"}, {"state": "the leaving gas", "is": "a molecule of C₂H₆", "lengths_Å": {"H134–C126": 1.09}, "bonded_neighbours_Å": {"C126": "H134 1.09, H131 1.09, H132 1.09, C127 1.52", "H134": "C126 1.09"}, "bader_charges_e": {"C126": 0.06, "H134": -0.02}, "homo_lumo_gap_eV": {"r²SCAN+rVV10": 8.37, "HSE06-D3(BJ)": 8.77}}]}, "structures": {"about": "Positions in Å of the reacting groups and the atoms that hold them, with the vacuum along +z. The slab is periodic in its plane, so two bonded atoms may be printed a cell apart. The minima and saddles are r²SCAN+rVV10's.", "the path's start": "Ga6 3.64 3.16 16.58; Ga10 3.67 6.36 16.10; N16 4.61 1.61 15.76; N17 1.83 3.18 15.78; N20 4.59 4.74 15.80; C126 3.80 2.86 18.53; C127 2.87 3.49 19.56; H128 3.17 3.20 20.58; H129 2.87 4.58 19.53; H130 1.84 3.18 19.42; H131 3.74 1.77 18.63; H132 4.84 3.11 18.78; H133 3.72 6.93 18.34; H134 3.80 6.18 18.39", "the saddle": "Ga6 3.65 3.24 16.43; Ga10 3.67 6.31 16.29; N16 4.58 1.63 15.80; N17 1.83 3.19 15.77; N20 4.62 4.75 15.70; C126 3.75 3.32 18.56; C127 2.76 3.62 19.70; H128 3.07 3.07 20.60; H129 2.74 4.68 19.95; H130 1.75 3.32 19.44; H131 3.70 2.23 18.41; H132 4.78 3.51 18.86; H133 3.59 5.71 17.96; H134 3.60 4.76 17.99", "the path's end": "Ga6 3.66 3.20 16.14; Ga10 3.66 6.38 16.51; N16 4.61 1.59 15.77; N17 1.81 3.18 15.76; N20 4.60 4.78 15.76; C126 3.66 3.02 18.88; C127 2.80 3.17 20.14; H128 2.99 2.35 20.82; H129 3.05 4.11 20.65; H130 1.74 3.19 19.89; H131 3.40 2.09 18.37; H132 4.72 3.01 19.09; H133 3.67 6.31 18.06; H134 3.47 3.90 18.24"}, "run_times": ["relaxations with the learned potential PET-MAD and D3(BJ) (132 atoms): 31 s on 8 vCPUs (AMD EPYC).", "search for the step's paths with the learned potential PET-MAD and D3(BJ), 2 runs (134 atoms): 1,027 to 1,477 s each on 16 vCPUs (AMD EPYC).", "r²SCAN+rVV10 relaxation in our DFT code, with the learned potential PET-MAD choosing the steps, 7 runs (126 to 134 atoms): 69 to 219 s each on 16 vCPUs (AMD EPYC, AMD EPYC 9755, Intel Xeon, Intel Xeon 6975P-C).", "r²SCAN+rVV10 single point in our DFT code, with a search for lower electronic states, 10 runs (126 to 134 atoms): 142 to 461 s each on 16 vCPUs (AMD EPYC, Intel Xeon).", "r²SCAN+rVV10 relaxation of a molecule in our DFT code, with the learned potential PET-MAD choosing the steps, 2 runs (2 to 8 atoms): 30 to 36 s each on 8 vCPUs (AMD EPYC, Intel Xeon).", "r²SCAN+rVV10 single point of a molecule in our DFT code, with a search for lower electronic states, 2 runs (2 to 8 atoms): 29 to 32 s each on 8 vCPUs (AMD EPYC, Intel Xeon).", "r²SCAN+rVV10 search for saddles and their ends in our DFT code, with the learned potential PET-MAD choosing the steps (134 atoms): 1,729 s on 16 vCPUs (AMD EPYC 9755).", "search for the lowest product with the learned potential PET-MAD and D3(BJ), 2 runs (134 atoms): 217 to 265 s each on 16 vCPUs (AMD EPYC, Intel Xeon).", "rev-vdW-DF2 single point in our DFT code, with a search for lower electronic states, 2 runs (126 to 132 atoms): 96 to 291 s each on 16 vCPUs (AMD EPYC, AMD EPYC 9755).", "RPBE single point in our DFT code, with a search for lower electronic states, 2 runs (126 to 132 atoms): 89 to 308 s each on 16 vCPUs (AMD EPYC, Intel Xeon).", "HSE06-D3(BJ) single point in our DFT code, with a search for lower electronic states (126 atoms): 28 s on one H100.", "ωB97M-V single point in our DFT code, with a search for lower electronic states (126 atoms): 66 s on one H100.", "rev-vdW-DF2 single point of a molecule in our DFT code, with a search for lower electronic states, 2 runs (2 to 8 atoms): 13 to 21 s each on 8 vCPUs (Intel Xeon).", "RPBE single point of a molecule in our DFT code, with a search for lower electronic states, 2 runs (2 to 8 atoms): 9 to 13 s each on 8 vCPUs (Intel Xeon).", "HSE06-D3(BJ) single point of a molecule in our DFT code, with a search for lower electronic states, 2 runs (2 to 8 atoms): 13 to 23 s each on 8 vCPUs (AMD EPYC, Intel Xeon).", "ωB97M-V single point of a molecule in our DFT code, with a search for lower electronic states, 2 runs (2 to 8 atoms): 52 to 83 s each on 8 vCPUs (AMD EPYC, Intel Xeon).", "HSE06-D3(BJ) single point in our DFT code, with a search for lower electronic states (132 atoms): 2,538 s on 16 vCPUs (Intel Xeon).", "a run of our DFT code that needed more memory, 2 runs (132 to 134 atoms): 1,589 to 8,248 s each on 16 vCPUs (AMD EPYC, Intel Xeon).", "ωB97M-V single point in our DFT code, with a search for lower electronic states (132 atoms): 3,373 s on 32 vCPUs (AMD EPYC 9755).", "rev-vdW-DF2 single points on 4 structures in our DFT code, with a search for lower electronic states (134 atoms): 377 s on 16 vCPUs (AMD EPYC).", "RPBE single points on 4 structures in our DFT code, with a search for lower electronic states (134 atoms): 806 s on 16 vCPUs (Intel Xeon).", "HSE06-D3(BJ) single points on 4 structures in our DFT code, with a search for lower electronic states (134 atoms): 5,786 s on 16 vCPUs (Intel Xeon).", "ωB97M-V single points on 4 structures in our DFT code, with a search for lower electronic states (134 atoms): 280 s on one H100.", "r²SCAN+rVV10 force constants by finite differences in our DFT code, 5 runs (126 to 134 atoms): 862 to 2,892 s each on 16 vCPUs (Intel Xeon).", "r²SCAN+rVV10 force constants by finite differences in our DFT code, 2 runs (2 to 8 atoms): 34 to 217 s each on 8 vCPUs (AMD EPYC, Intel Xeon)."]}